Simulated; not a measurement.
{"formula": "CrHfNbO6", "space_group": "P4_2nm", "property": "effective masses", "method": {"name": "r²SCAN+U without spin–orbit coupling or phonons, as the bare bands' conductivity masses, averaged over each edge's carriers at 300 K", "program": "The DFT code and BoltzTraP2 26.3.1"}, "notes": ["A carrier's mass is the harmonic mean over directions.", "The distance to the next band is the least at one k-point, among the states within 0.1 eV of the edge.", "The masses are averaged over magnetic domains.", "The moments are held in their order, which a real crystal may have lost at 300 K. Another order, even of nearly the same energy, can halve or double a heavy mass.", "These masses can depend strongly on the U, and with the same U two codes differed by a quarter in one of our tests. Real carriers in such a crystal may hop as small polarons, which are left out.", "The remaining notes are on the crystal's structure and ground state.", "In our tests on oxides, the gap in r²SCAN with a U missed measured ones by 0.5 eV on average, and was about as often too wide as too narrow.", "r²SCAN+U can choose the wrong magnetic order, or give one to a crystal that really has none."], "caution": "Some of these results are doubtful; see the notes after them.", "structure": {"cell": {"a": 4.714, "c": 9.263}, "sites": [["Cr", "2a", 0, 0, 0], ["Hf", "2a", 0, 0, 0.3306], ["Nb", "2a", 0, 0, 0.6657], ["O", "4c", 0.1889, 0.1889, 0.8331], ["O", "4c", 0.1985, 0.1985, 0.5079], ["O", "4c", 0.1997, 0.1997, 0.1618]], "relaxed_in": "r²SCAN+U (U = 1 eV on Cr)", "starting_structure": "a calculated one from the Alexandria database"}, "values": {"electron_mass_mₑ": 1.5, "electron_masses_by_direction_mₑ": {"in the ab plane": 1.8, "along c": 1.2}, "electron_density_of_states_mass_mₑ": 1.4, "effective_density_of_conduction_states_at_300_K_per_cm3": 4.4e+19, "distance_to_the_next_conduction_band_of_its_spin_eV": 0.27, "hole_mass_mₑ": 6.8, "hole_masses_by_direction_mₑ": {"in the ab plane": 5.9, "along c": 9.7}, "hole_density_of_states_mass_mₑ": 9.9, "effective_density_of_valence_states_at_300_K_per_cm3": 7.8e+20, "distance_to_the_next_valence_band_of_its_spin_eV": 0.0}, "ground_state": {"method": "r²SCAN+U", "program": "dft", "energy_above_hull_meV_per_atom": 31, "magnetic_order": "antiferromagnetic"}, "notes_on_the_results": {"notes": ["The magnetic cell is twice as large as the crystal's primitive cell. That folds the bands, so the next band can be the same one, brought from another wavevector."], "on_the_method": {"known_error": "We have no test on magnets or on bands as narrow as its holes', whose masses depend strongly on the functional and the U, and whose real carriers often hop as small polarons."}}, "run_times": {"this_property": ["r²SCAN+U single point with band energies, 6 runs (36 atoms, 96 k-points, spin-polarised): from 60 s (bands at 1 k-point) to 7.1 min (bands at 320 k-points) on 16 vCPUs (AMD EPYC), summing to 28 min.", "BoltzTraP2, band interpolation and Boltzmann transport (36 atoms, 16 bands, 563 irreducible k-points): 8 s on 4 vCPUs (AMD EPYC).", "Together these used 7.5 vCPU-hours."]}}